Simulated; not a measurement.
{"material": "amorphous La₂Hf₂O₇", "defect": "Ge in place of Hf", "method": "These results are calculated by density functional theory, in the hybrid HSE06 unless a key names another functional. The film is modelled by 6 periodic cells, with no surface, which were chosen from 8 for a low energy and a wide gap. First the learned potential PET-MAD-S 1.6 quenched them from the melt at about 80 K/ps, with springs to keep hot anions from pairing. r²SCAN then aged each by keeping whichever of over 100 local disturbances lowered it, and r²SCAN+rVV10 relaxed it to zero stress. Plain r²SCAN then relaxed its atoms once more. Each site is a random Hf atom of a cell. The film only relaxes about the defect, and isn't melted or annealed with it, so an impurity that was there during growth may be bonded otherwise. Our plane-wave PAW DFT code relaxed each charge at fixed volume and spin, first in r²SCAN (500 eV) from distorted starts and from the neighbouring charges' structures, and then in HSE06 (450 eV) from the best of those, at Γ. Spin–orbit coupling and zero-point motion are left out. Charged cells have Kumagai and Oba's correction, and vertical levels that of Gake et al., both in our own code, with the film's dielectric constants from perturbation theory in r²SCAN, at Γ in one to three of its cells.", "known_error": "In our tests, mostly on vacancies, H and main-group guests in oxides and nitrides, a site's thermodynamic level in HSE06 moved by 0.05 eV in VASP at the same structures (root mean square), by 0.2 in a cell four times as large, and by 0.2 with 60% more starts, which moved a mean of six sites by 0.1. Most hardly moved, and a few by 1 eV or more. Those starts moved HSE06's vertical levels by 0.4 eV, and formation energies in both HSE06 and r²SCAN by 0.2, apart from two sites in Si₃N₄. Where we compared them, HSE06's gaps of such cells lay from about 1.5 eV under measured ones (SiO₂ and AlN) to about 1 over (Nb₂O₅), so whether a level near an edge is in a real film's gap isn't settled.", "check_against_measurements": "In HSE06, eleven vertical levels in amorphous oxides were 0.9 eV from measured absorption, photoemission and detrapping energies (root mean square), which misses our bar of 0.6, though an absorption also has the attraction that these leave out. The error in a change was 1.2 eV, against 2.1 for predicting none. HSE06's thermodynamic levels in two silicate glasses failed against redox potentials in melts: under 80% of pairs were in order, and changes were worse than predicting none. A melt compensates each charge and these cells don't, and the errors follow the defect's charge, by about 1 eV for each unit.", "definitions": "A level is the Fermi level at which two relaxed charges are equal in energy, whatever barrier lies between them. A vertical level keeps the atoms of its first charge, and has no attraction between electron and hole. Each method's edges are its own highest filled and lowest empty levels of the same cell with nothing added. They can be tail states, and they and the film's own traps can lie on the miscoordinated atoms that a fast quench leaves. U is the level at which a charge gains an electron less that at which it loses one. It is given only at sites where every carrier is on or beside the defect, and the spin on the Ge changes in both steps with no bond between anions made or broken, so its mean needn't be the difference of the mean levels. A carrier counts as spread if under about half of it lies in a sphere of 15 atoms' volume. So small a cell can't hold a shallow, hydrogen-like state. A state with no unpaired electron is spin-restricted. Each method has its own state of each charge, which is the lowest that it found, except that one with a spread carrier has to be 0.7 eV lower to count, and one with a carrier trapped elsewhere 0.5 eV. Charges that weren't tried can be lower, as the film itself can trap further carriers. A bond is any contact within 0.45 Å of the covalent radii's sum that no third atom bridges at over 80°. Formation energies have the Fermi level at the method's own valence edge, and exchange atoms with Ge and hcp Hf. They leave out what the glass itself gained, where undoing the defect shows a gain. If the Ge held all the change, its formal valence would be the charge plus 4. An atom's spin or share is that in its Voronoi cell.", "charges_tried": ["+1", "0", "−1", "−2"], "site": "6 of 6", "place_angstrom": [10.9, 8.78, 0.99], "bonds_of_the_Hf_that_was_there_in_r2scan": "O at 2.03, O at 2.04, O at 2.06, O at 2.15, O at 2.15, O at 2.16 Å", "the_host_cells_atoms_by_number_of_bonds_in_r2scan": {"Hf": {"5": 4, "6": 14, "7": 2}, "La": {"6": 4, "7": 9, "8": 5, "9": 2}, "O": {"2": 1, "3": 21, "4": 42, "5": 6}}, "structure_before_relaxing_made_from_the_r2scan_host": {"lattice_angstrom": [[11.973, 0.012, -0.016], [0.012, 11.508, 0.212], [-0.016, 0.212, 11.864]], "positions_angstrom": {"Hf1": [3.92, 0.86, 1.84], "Hf2": [9.45, 5.46, 1.8], "Hf3": [9.27, 10.2, 3.89], "Hf4": [8.65, 1.18, 5.83], "Hf5": [4.25, 6.59, 11.87], "Hf6": [7.17, 8.14, 1.82], "Hf7": [6.09, 4.37, 1.38], "Hf8": [9.15, 7.22, 5.05], "Hf9": [11.03, 8.84, 9.64], "Hf10": [0.16, 7.12, 3.67], "Hf11": [0.61, 10.91, 2.6], "Hf12": [4.72, 2.57, 11.09], "Hf13": [8.32, 10.14, 11.08], "Hf14": [2.32, 0.95, 8.49], "Hf15": [7.51, 0.7, 1.78], "Hf16": [5.43, 7.11, 8.13], "Hf17": [0.5, 5.85, 0.44], "Hf18": [10.63, 4.83, 9.7], "Hf19": [2.55, 6.43, 5.72], "La20": [7.87, 6.75, 10.68], "La21": [3.52, 3.91, 7.59], "La22": [8.17, 9.4, 7.57], "La23": [10.73, 2.1, 3.0], "La24": [4.81, 10.02, 10.86], "La25": [6.11, 0.85, 8.06], "La26": [2.03, 1.14, 5.18], "La27": [2.38, 4.13, 2.82], "La28": [5.77, 9.95, 4.69], "La29": [3.11, 8.36, 2.64], "La30": [7.88, 4.62, 7.47], "La31": [3.19, 9.53, 7.08], "La32": [0.95, 2.59, 11.42], "La33": [10.92, 1.36, 8.3], "La34": [1.48, 6.65, 9.14], "La35": [11.65, 9.63, 6.37], "La36": [8.36, 2.73, 11.12], "La37": [5.54, 2.18, 4.71], "La38": [11.76, 4.17, 5.85], "La39": [5.72, 6.07, 4.36], "O40": [1.28, 5.56, 4.44], "O41": [7.33, 2.75, 6.08], "O42": [3.36, 7.13, 7.6], "O43": [3.71, 10.76, 5.29], "O44": [0.57, 4.78, 10.4], "O45": [0.65, 4.05, 1.26], "O46": [6.18, 4.0, 3.33], "O47": [9.81, 8.0, 6.74], "O48": [10.39, 4.13, 7.82], "O49": [10.37, 5.54, 11.78], "O50": [1.6, 6.52, 2.13], "O51": [5.59, 8.24, 2.98], "O52": [10.62, 2.73, 10.26], "O53": [3.95, 7.62, 4.88], "O54": [0.37, 1.1, 1.44], "O55": [0.27, 11.3, 4.45], "O56": [4.21, 1.91, 6.73], "O57": [7.97, 4.56, 0.73], "O58": [7.68, 6.02, 5.65], "O59": [5.67, 0.47, 2.84], "O60": [3.89, 11.07, 8.88], "O61": [7.95, 8.91, 4.85], "O62": [5.5, 5.18, 7.59], "O63": [4.57, 0.56, 11.78], "O64": [6.98, 10.54, 9.57], "O65": [6.76, 0.09, 5.89], "O66": [8.96, 8.67, 9.75], "O67": [10.04, 4.19, 3.05], "O68": [8.24, 6.74, 2.93], "O69": [0.88, 0.83, 9.75], "O70": [9.0, 8.17, 0.66], "O71": [8.63, 1.03, 7.84], "O72": [10.56, 8.61, 4.11], "O73": [3.9, 8.3, 0.52], "O74": [3.51, 2.04, 3.46], "O75": [5.0, 4.6, 11.41], "O76": [1.57, 5.28, 7.17], "O77": [6.25, 2.41, 9.78], "O78": [0.03, 8.04, 11.41], "O79": [7.87, 0.39, 11.73], "O80": [1.45, 2.37, 7.29], "O81": [3.27, 2.47, 9.64], "O82": [7.38, 6.99, 8.41], "O83": [0.79, 8.71, 8.48], "O84": [0.81, 2.84, 4.17], "O85": [2.38, 6.3, 11.37], "O86": [0.66, 8.92, 2.25], "O87": [4.34, 5.53, 1.93], "O88": [7.73, 10.12, 2.48], "O89": [8.55, 4.74, 9.77], "O90": [3.21, 2.45, 0.76], "O91": [10.98, 6.78, 9.23], "O92": [10.46, 10.18, 11.24], "O93": [8.55, 0.73, 3.67], "O94": [9.59, 10.79, 5.82], "O95": [1.53, 11.2, 7.26], "O96": [5.04, 7.38, 10.07], "O97": [10.53, 10.5, 2.21], "O98": [6.37, 6.52, 0.77], "O99": [2.69, 10.86, 2.4], "O100": [8.95, 1.99, 1.43], "O101": [11.03, 6.82, 1.89], "O102": [10.78, 6.1, 4.76], "O103": [10.59, 10.38, 8.38], "O104": [6.18, 2.34, 0.9], "O105": [5.63, 8.85, 7.11], "O106": [10.41, 2.08, 5.74], "O107": [6.72, 9.26, 11.9], "O108": [1.3, 8.08, 5.16], "O109": [3.8, 4.85, 5.26], "Ge110": [10.9, 8.78, 0.99]}}, "gap_in_hse06_ev": 5.37, "gap_in_r2scan_ev": 4.3, "levels": [{"charges": "+1/0", "above_valence_edge_in_hse06_ev": 0.91, "below_conduction_edge_in_hse06_ev": 4.46, "above_valence_edge_in_r2scan_ev": 0.23, "notes_on_hse06": ["Here a carrier lies mainly on the film's atoms beyond the defect's first neighbours at charge +1, in a trap that the film has anyway or that the defect made."]}, {"charges": "0/−1", "above_valence_edge_in_hse06_ev": 3.94, "below_conduction_edge_in_hse06_ev": 1.43, "above_valence_edge_in_r2scan_ev": 3.11}, {"charges": "−1/−2", "above_valence_edge_in_hse06_ev": 2.36, "below_conduction_edge_in_hse06_ev": 3.01, "above_valence_edge_in_r2scan_ev": 1.61}, {"charges": "0/−2", "above_valence_edge_in_hse06_ev": 3.15, "below_conduction_edge_in_hse06_ev": 2.22, "above_valence_edge_in_r2scan_ev": 2.36}], "vertical_levels": [{"from_charge": "−1", "to_charge": "0", "above_valence_edge_in_hse06_ev": 1.3, "below_conduction_edge_in_hse06_ev": 4.07}, {"from_charge": "−1", "to_charge": "−2", "above_valence_edge_in_hse06_ev": 4.18, "below_conduction_edge_in_hse06_ev": 1.18}, {"from_charge": "−2", "to_charge": "−1", "above_valence_edge_in_hse06_ev": 0.9, "below_conduction_edge_in_hse06_ev": 4.46}], "u_by_charge_in_hse06_ev": {"−1": -1.58}, "states_in_hse06": [{"charge": "+1", "unpaired_electrons": 1, "carriers": "some trapped elsewhere in the film", "lowest_of_the_charges_tried_at_fermi_levels": "below 0.91 eV", "formation_energy_in_r2scan_ev": 5.91, "correction_included_in_hse06_ev": -0.09, "bonds_of_the_added_Ge": "O at 1.78, O at 1.79, O at 1.81, O at 1.86, O at 2.02 Å", "atoms_with_most_spin": [{"atom": "O100", "spin": 0.83, "from_the_added_atom_angstrom": 5.4, "bonds": "Hf at 2.15, La at 2.42, La at 2.53 Å"}], "other_minima": [{"uncorrected_energy_over_this_in_hse06_ev": 0.15, "unpaired_electrons": 1}, {"uncorrected_energy_over_this_in_hse06_ev": 0.81, "unpaired_electrons": 1, "carriers": "on or beside the defect"}], "unpaired_electrons_tried_in_either_method": [1], "starts": {"HSE06": 3, "r²SCAN": 13}, "largest_force_ev_per_angstrom": 0.049, "relaxed_positions_of_atoms_that_moved_over_0.15_angstrom": {"Hf1": [3.77, 0.77, 1.83], "Hf13": [8.46, 10.16, 11.15], "La23": [10.84, 2.01, 3.2], "O54": [0.55, 1.14, 1.57], "O55": [0.52, 11.19, 4.51], "O59": [5.55, 0.35, 2.77], "O64": [7.08, 10.62, 9.65], "O65": [6.82, -0.03, 6.03], "O67": [9.91, 4.0, 2.95], "O70": [9.15, 8.28, 0.74], "O78": [-0.03, 7.89, 11.33], "O79": [8.1, 0.43, 11.86], "O86": [0.17, 9.01, 1.93], "O92": [10.62, 10.04, 11.33], "O93": [8.2, 0.87, 3.75], "O97": [10.44, 11.16, 2.68], "O99": [2.61, 10.69, 2.35], "O102": [10.71, 6.08, 4.62], "O107": [6.87, 9.22, 11.89], "O108": [1.25, 8.13, 5.02], "Ge110": [10.95, 8.47, 0.71]}}, {"charge": "0", "unpaired_electrons": 0, "lowest_of_the_charges_tried_at_fermi_levels": "above 0.91 eV and below 3.15 eV", "formation_energy_in_r2scan_ev": 6.14, "bonds_of_the_added_Ge": "O at 1.78, O at 1.80, O at 1.81, O at 1.86, O at 2.00 Å", "unpaired_electrons_tried_in_either_method": [0], "starts": {"HSE06": 1, "r²SCAN": 11}, "largest_force_ev_per_angstrom": 0.024, "relaxed_positions_of_atoms_that_moved_over_0.15_angstrom": {"Hf11": [0.45, 10.94, 2.54], "La21": [3.5, 3.88, 7.44], "O41": [7.19, 2.68, 6.18], "O50": [1.58, 6.73, 2.09], "O55": [0.51, 11.15, 4.47], "O56": [4.25, 1.92, 6.57], "O59": [5.57, 0.37, 2.77], "O65": [6.82, -0.09, 6.1], "O70": [9.14, 8.23, 0.69], "O78": [-0.05, 7.91, 11.3], "O81": [3.42, 2.45, 9.52], "O86": [0.15, 9.07, 1.88], "O92": [10.57, 10.06, 11.31], "O93": [8.18, 0.77, 3.81], "O97": [10.4, 11.15, 2.66], "O99": [2.58, 10.78, 2.29], "O100": [8.84, 2.04, 1.54], "O106": [10.3, 2.16, 5.62], "O108": [1.27, 8.13, 5.0], "Ge110": [10.93, 8.5, 0.68]}}, {"charge": "−1", "unpaired_electrons": 1, "carriers": "on or beside the defect", "formation_energy_in_r2scan_ev": 9.25, "correction_included_in_hse06_ev": 0.23, "bonds_of_the_added_Ge": "O at 1.82, O at 1.84, O at 1.92, O at 2.08 Å", "atoms_with_most_spin": [{"atom": "Ge110", "spin": 0.48}, {"atom": "O92", "spin": 0.12, "from_the_added_atom_angstrom": 1.9, "bonds": "Ge at 1.92, Hf at 2.13, Hf at 2.18 Å"}], "unpaired_electrons_tried_in_either_method": [1], "starts": {"HSE06": 2, "r²SCAN": 17}, "largest_force_ev_per_angstrom": 0.018, "relaxed_positions_of_atoms_that_moved_over_0.15_angstrom": {"O55": [0.51, 11.22, 4.54], "O56": [4.29, 1.92, 6.59], "O65": [6.81, -0.04, 6.04], "O70": [9.03, 8.03, 0.55], "O81": [3.41, 2.42, 9.53], "O86": [0.82, 8.89, 2.62], "O93": [8.28, 0.76, 3.77], "O97": [10.49, 11.05, 2.65], "O108": [1.23, 8.03, 5.35], "Ge110": [10.78, 8.57, 0.74]}}, {"charge": "−2", "unpaired_electrons": 0, "carriers": "on or beside the defect", "lowest_of_the_charges_tried_at_fermi_levels": "above 3.15 eV", "formation_energy_in_r2scan_ev": 10.87, "correction_included_in_hse06_ev": 0.61, "bonds_of_the_added_Ge": "O at 1.87, O at 1.88, O at 1.91, Hf at 2.95 Å", "unpaired_electrons_tried_in_either_method": [0, 2], "starts": {"HSE06": 1, "r²SCAN": 30}, "largest_force_ev_per_angstrom": 0.011, "relaxed_positions_of_atoms_that_moved_over_0.15_angstrom": {"Hf11": [0.42, 10.76, 2.59], "La21": [3.52, 3.8, 7.46], "La23": [10.73, 1.97, 3.13], "La37": [5.55, 2.25, 4.56], "O41": [7.16, 2.66, 6.2], "O43": [3.71, 10.61, 5.18], "O56": [4.26, 1.85, 6.51], "O61": [7.86, 8.85, 4.98], "O65": [6.81, -0.15, 6.18], "O70": [9.12, 8.41, 0.66], "O71": [8.65, 1.15, 7.95], "O77": [6.37, 2.42, 9.87], "O78": [-0.17, 8.07, 11.41], "O81": [3.53, 2.33, 9.45], "O82": [7.36, 6.86, 8.5], "O85": [2.32, 6.42, 11.28], "O86": [1.01, 8.93, 3.19], "O92": [10.43, 10.3, 11.07], "O93": [8.12, 0.75, 3.86], "O97": [10.36, 11.11, 2.7], "O99": [2.58, 10.85, 2.18], "O100": [8.87, 2.0, 1.58], "O101": [11.09, 6.68, 1.99], "O105": [5.6, 8.68, 7.1], "O108": [1.21, 7.92, 5.7], "Ge110": [10.92, 9.04, 0.69]}}]}